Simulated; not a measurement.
{"formula": "LuCoO2", "space_group": "R-3m", "property": "relaxed structure and formation energy", "method": {"name": "r²SCAN+U (U = 2.3 eV on Co)", "program": "dft", "known_error": "On oxides and halides with a U in our tests, it missed measured formation enthalpies by 0.03 eV per atom and volumes by 1% on average. Its competing phases and elements may have used any of our builds. Put on one zero, their energies agreed within 0.13 meV per atom in nine of ten, but about one magnetic run in fifty ended in another state."}, "notes": ["A learned potential took the relaxation's first steps, and DFT finished it. No distortion of lower symmetry was looked for, except any that an order of spins or orbitals brings, so the crystal may be unstable against one.", "The hull is built from a list of measured and predicted phases of these elements, in the same method. Most of those were relaxed by a learned potential and then loosely by DFT, which in a few left the potential's cell as it was.", "The energies of the metals with a U, and of O₂, F₂ and Cl₂, each have a shift that is fitted to measured formation enthalpies.", "The formation energy is relative to hcp Lu (ferromagnetic in r²SCAN, unlike the real metal; the moments lower that metal by about 25 meV per Lu atom), Co's fitted energy and O₂'s fitted energy.", "Our list of phases has no other structure of this formula, so none was compared.", "Its gap is called direct or indirect in the zone of the magnetic cell, which is twice as large as the crystal's primitive cell and folds its bands.", "In our tests on oxides, the gap in r²SCAN with a U missed measured ones by 0.5 eV on average, and was about as often too wide as too narrow.", "r²SCAN+U can choose the wrong magnetic order, or give one to a crystal that really has none."], "caution": "Some of these results are doubtful; see the notes after them.", "values": {"formation_energy_eV_per_atom": -2.549, "energy_above_hull_meV_per_atom": 227, "band_gap_eV": 1.81, "gap_is_direct": true, "least_direct_gap_eV": 1.81, "density_g_per_cm3": 7.51, "volume_Å3_per_atom": 14.71, "magnetic_order": "antiferromagnetic", "kind_of_order_is_decided_in_this_method": true, "net_moment_μB_per_formula_unit": 0.0, "dimensions_of_bonding": 3, "is_polar": false, "nearest_neighbours_Å": {"Co–O": 1.85, "Lu–O": 2.23}, "neighbours": {"Lu": "6 O at 2.23 Å [LuO₆ octahedron, angles 79 to 101°]", "Co": "2 O at 1.85 Å (180° apart)", "O": "1 Co at 1.85 Å and 3 Lu at 2.23 Å"}, "shortest_distances_of_other_pairs_Å": {"Lu–Lu": 3.44, "Co–Co": 3.44, "Lu–Co": 3.49}, "lowest_mixture_of_other_formulas": [{"formula": "Lu2O3", "space_group": "Ia-3", "share_of_atoms": 0.625, "formation_energy_eV_per_atom": -3.949, "structure_is_from": "the Materials Project"}, {"formula": "CoO", "space_group": "P6_3mc", "share_of_atoms": 0.25, "formation_energy_eV_per_atom": -1.233, "structure_is_from": "the Materials Project"}, {"formula": "Co", "share_of_atoms": 0.125}], "energy_above_that_mixture_meV_per_atom": 227}, "structure": {"cell": {"a": 3.444, "c": 17.181}, "sites": [["Lu", "3a", 0, 0, 0], ["Co", "3b", 0, 0, 0.5], ["O", "6c", 0, 0, 0.3924]], "relaxed_in": "r²SCAN+U (U = 2.3 eV on Co)", "before_relaxation": {"source": "a calculated one from the Alexandria database", "space_group": "R-3m", "cell": {"a": 3.456, "c": 17.113}, "sites": [["Lu", "3a", 0, 0, 0], ["Co", "3b", 0, 0, 0.5], ["O", "6c", 0, 0, 0.392]]}}, "notes_on_the_results": {"notes": ["Through its 6 O, Lu shares edges with 6 Lu. That count leaves out Co.", "The CoO in the mixture lies 4 meV per atom below its usual form, which is in space group Fm-3m (COD 1533087).", "The lowest calculated mixture of competing phases rests on the fitted energy of Co, with which that metal's compounds are usually off by 0.1 eV for each of its atoms, and seldom by over 0.3. Alloys and other metal-rich compounds of Co are left out in r²SCAN+U, and one of them might lower the mixture.", "Occupations of the d shells' natural orbitals, out of 1 for each spin, with U = 2.3 eV on Co: Co, majority 1.00 × 2, 0.99 × 2, 0.84 and minority 0.98 × 2, 0.70, 0.03 × 2.", "The electrons with a U may settle in several states, and this is the lowest that a search found in this cell."]}, "run_times": {"relaxation_and_ground_state": ["The learned potential PET-OMat, first guess at the structure, which DFT may not use (4 atoms): 7 s on 4 vCPUs (Intel Xeon).", "r²SCAN+U single point, 21 runs (spin-polarised): from 4 s (4 atoms, 196 k-points) to 37 s (16 atoms, 64 k-points, light settings) on 4 vCPUs, summing to 4.7 min.", "r²SCAN+U single point (8 atoms, 392 k-points, spin-polarised): 8 s on 16 vCPUs (Intel Xeon).", "r²SCAN+U search for the lowest filling of the orbitals, 3 runs (spin-polarised, light settings): from 5 s (8 atoms, 30 k-points) to 38 s (4 atoms, 32 k-points) on 4 vCPUs, summing to 63 s.", "r²SCAN+U relaxation (4 atoms, 196 k-points, spin-polarised, 6 steps): 7 s on 4 vCPUs (AMD EPYC).", "r²SCAN+U relaxation (8 atoms, 392 k-points, spin-polarised, 4 steps): 11 s on 16 vCPUs (AMD EPYC).", "r²SCAN+U single point (4 atoms, 196 k-points, light settings): 3 s on 4 vCPUs (AMD EPYC).", "r²SCAN+U single point with band energies, 2 runs (8 atoms, 392 k-points, spin-polarised): 6 s (bands at 12 k-points) and 13 s (bands at 141 k-points) on 16 vCPUs.", "Together these used 34 vCPU-minutes."]}}